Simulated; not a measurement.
{"formula": "Li4CaB10O16(OH)4", "space_group": "Pnc2", "property": "effective masses", "method": {"name": "r²SCAN without spin–orbit coupling or phonons, as the bare bands' conductivity masses, averaged over each edge's carriers at 300 K", "program": "The DFT code and BoltzTraP2 26.3.1", "known_error": "We have no test on bands as narrow as its holes', whose masses depend strongly on the functional, and whose real carriers often hop as small polarons, while in our tests the electrons' masses of 12 semiconductors were 8% off HSE06's."}, "notes": ["A carrier's mass is the harmonic mean over directions.", "The distance to the next band is the least at one k-point, among the states within 0.1 eV of the edge.", "A density-of-states mass gives the effective density of states at 300 K, and can lie under the conductivity mass where a band isn't parabolic.", "The remaining notes are on the crystal's structure and ground state.", "The gap in r²SCAN is typically 20 to 30% too narrow, by our tests."], "structure": {"cell": {"a": 8.284, "b": 8.793, "c": 9.335}, "sites": [["Li", "4c", 0.1767, 0.057, 0], ["Li", "4c", 0.3246, 0.5464, 0.1907], ["Ca", "2a", 0, 0, 0.372], ["H", "4c", 0.3194, 0.1211, 0.3649], ["H", "4c", 0.3147, 0.6475, 0.7686], ["B", "2a", 0, 0, 0.7206], ["B", "2b", 0.5, 0, 0.9676], ["B", "4c", 0.0714, 0.7484, 0.608], ["B", "4c", 0.1821, 0.225, 0.752], ["B", "4c", 0.3165, 0.7231, 0.4516], ["B", "4c", 0.4304, 0.2399, 0.0945], ["O", "4c", 0.0665, 0.1811, 0.1611], ["O", "4c", 0.0976, 0.5976, 0.1191], ["O", "4c", 0.1016, 0.0932, 0.8077], ["O", "4c", 0.1779, 0.6606, 0.5354], ["O", "4c", 0.2193, 0.1753, 0.3747], ["O", "4c", 0.2441, 0.6685, 0.8481], ["O", "4c", 0.3257, 0.1752, 0.6744], ["O", "4c", 0.3944, 0.0925, 0.0641], ["O", "4c", 0.399, 0.5996, 0.3815], ["O", "4c", 0.4277, 0.6935, 0.051]], "relaxed_in": "r²SCAN", "starting_structure": "a calculated one from the Materials Project"}, "values": {"electron_mass_mₑ": 0.82, "electron_masses_by_direction_mₑ": {"along c": 0.77, "along a": 0.8, "along b": 0.93}, "electron_density_of_states_mass_mₑ": 0.81, "effective_density_of_conduction_states_at_300_K_per_cm3": 1.8e+19, "conduction_bottom_at": "Γ", "distance_to_the_next_conduction_band_eV": 0.75, "hole_mass_mₑ": 5.9, "hole_masses_by_direction_mₑ": {"along b": 4.6, "along a": 5.4, "along c": 9.3}, "hole_density_of_states_mass_mₑ": 4.3, "effective_density_of_valence_states_at_300_K_per_cm3": 2.2e+20, "valence_top_at": "Γ", "distance_to_the_next_valence_band_eV": 0.0}, "ground_state": {"method": "r²SCAN", "program": "dft", "energy_above_hull_meV_per_atom": 2, "magnetic_order": "none"}, "run_times": {"this_property": ["r²SCAN single point with band energies, 5 runs (78 atoms, 3×3×3 k-mesh): from 37 s (bands at 26 k-points) to 4.8 min (bands at 320 k-points) on 16 vCPUs (AMD EPYC), summing to 14 min.", "BoltzTraP2, band interpolation and Boltzmann transport (78 atoms, 10 bands, 224 irreducible k-points): 3 s on 4 vCPUs (Intel Xeon).", "Together these used 3.6 vCPU-hours."]}}